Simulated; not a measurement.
{"formula": "Sn2TeSe6", "space_group": "C2/m", "property": "self-trapping of a carrier as a small polaron", "of": {"carrier": "hole"}, "method": {"name": "r²SCAN+rVV10 supercell at one k-point, searched from several distortions in PBEsol, with the carrier's self-interaction avoided by taking its energy from an orbital of the distorted, neutral cell and its forces from a run with a twentieth of it", "program": "VASP 6.6.1, with our DFT code for the permittivities", "known_error": "In 34 cases in oxides and halides, of which only three were free holes, it agreed with measurement on whether a carrier traps itself."}, "notes": ["A starting distortion around a single atom was calculated for Se and Te, and for no other element.", "Only a few of the crystal's bonds and sites were distorted, so a trap elsewhere isn't ruled out.", "The values leave out spin–orbit coupling."], "caution": "The crystal's structure or ground state is in some doubt; see the notes after the results.", "structure": {"cell": {"a": 16.674, "b": 3.864, "c": 7.734, "beta": 103.06}, "sites": [["Sn", "4i", 0.3327, 0, 0.6649], ["Te", "2a", 0, 0, 0], ["Se", "4i", 0.1725, 0, 0.0898], ["Se", "4i", 0.166, 0, 0.5824], ["Se", "4i", 0.5002, 0, 0.7376]], "relaxed_in": "r²SCAN+rVV10", "starting_structure": "a calculated one from the Alexandria database"}, "values": {"trapping_energy_eV": 0.0}, "ground_state": {"method": "r²SCAN+rVV10", "program": "our DFT code", "energy_above_hull_meV_per_atom": 8, "magnetic_order": "none"}, "notes_on_the_results": {"notes": ["The supercell has 54 atoms, and its images lie 11.6 Å apart. In that cell, at one mean-value k-point, away from Γ, VASP relaxed six starting distortions with PBEsol, in which none bound the hole, and then the likeliest of them with r²SCAN+rVV10. In r²SCAN+rVV10, at that k-point, the undistorted cell's highest filled orbital is 81% on Se and 16% on Te, counting only what lies within spheres about the atoms.", "No self-trapped hole was found. From the likeliest starting structure it spread too far to count as localised in both functionals, even when the forces that it exerts on the atoms were artificially increased. So the trapping energy is given as 0. A large polaron, wider than the cell, isn't ruled out.", "The remaining notes are on the crystal's structure and ground state.", "In r²SCAN+rVV10, a gap as narrow as this crystal's is often half the real one, or less."]}, "run_times": {"this_property": ["Our DFT code, r²SCAN single point, 2 runs (9 atoms): 8 s (36 k-points) and 15 s (160 k-points) on 4 vCPUs (AMD EPYC).", "Our DFT code, r²SCAN single point with band energies (9 atoms, 96 k-points, bands at 170 k-points): 19 s on 16 vCPUs (AMD EPYC).", "Our DFT code, r²SCAN single point with band energies (9 atoms, 96 k-points, bands at 53 k-points): 19 s on 4 vCPUs (AMD EPYC).", "Our DFT code, r²SCAN DFPT Γ-point phonons, permittivity and Born charges with their ground state (9 atoms, 96 k-points, 288-point k-mesh for the density and further k-points of its own for the field's response): 4.3 min on 16 vCPUs (Intel Xeon)."]}}